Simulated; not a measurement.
{"formula": "GaTe", "space_group": "C2/m", "property": "surface energy and band edges", "of": {"face": "(2 0 -1)", "termination": "Te, with Te at 0.73 Å and Te at 0.84 Å beneath it as cut"}, "method": {"name": "r²SCAN+rVV10 on a slab, with HSE06 for the band edges that are marked so", "program": "dft", "known_error": "In our tests on ten faces, ionisation energies were on average 0.4 eV off in HSE06 and 0.8 in r²SCAN, and up to 1.1 and 1.7 too low (MgO), and seven faces' affinities 0.3 and 0.4 eV off on average, and up to 0.9 and 1.2; the surface energy is untested."}, "notes": ["Layers, chains or molecules can stay where the learned potential left them, with forces under the limit, so the outer atoms' moves are unsure.", "The cut breaks no bond between nearest neighbours.", "The slab is bare and stoichiometric. A learned potential (PET-OMat) chose its cut and starting positions, from which r²SCAN+rVV10 relaxed it, with its middle held. A reconstruction may have been missed.", "The values leave out spin–orbit coupling.", "The remaining notes are on the crystal's structure and ground state.", "The gap in r²SCAN+rVV10 is typically 20 to 30% too narrow, by our tests."], "values": {"surface_energy_J_per_m2": 0.13, "cleavage_energy_meV_per_A2": 15.8, "ionisation_energy_eV": 4.93, "electron_affinity_eV": 3.62, "ionisation_energy_hse06_eV": 5.11, "electron_affinity_hse06_eV": 3.43, "gap_at_face_eV": 1.31, "tensile_surface_stress_averaged_over_directions_N_per_m": 0.1, "outer_atoms_move_out_from_slab_middle_A": {"Te": -0.01}}, "measured": ["Measured on GaTe (C2/m): ionisation energy 4.95 eV."], "structure": {"cell": {"a": 17.595, "b": 4.084, "c": 10.543, "beta": 105.3}, "sites": [["Ga", "4i", 0.0629, 0, 0.0824], ["Ga", "4i", 0.2604, 0, 0.6986], ["Ga", "4i", 0.3623, 0, 0.583], ["Te", "4i", 0.0409, 0, 0.3253], ["Te", "4i", 0.3395, 0, 0.3249], ["Te", "4i", 0.345, 0, 0.9482]], "relaxed_in": "r²SCAN+rVV10", "starting_structure": "a measured one from the Crystallography Open Database", "slab": {"atoms": 36, "thickness_A": 22.7, "surface_cell": {"a": 4.08, "b": 11.99, "gamma": 80.2}}}, "ground_state": {"method": "r²SCAN+rVV10", "program": "dft", "energy_above_hull_meV_per_atom": 0, "magnetic_order": "none"}, "run_times": {"this_property": ["The learned potential PET-OMat, first guess at the structure, which DFT may not use (12 atoms): 8 s on 4 vCPUs (Intel Xeon).", "The learned potential PET-OMat, screening and relaxations of candidate slabs (at most 128 atoms, 14 faces): 2.6 min on 16 vCPUs (Intel Xeon).", "r²SCAN+rVV10 relaxation in a fixed cell (24 atoms, 8 k-points, cell with vacuum, 4 steps): 61 s on 4 vCPUs (Intel Xeon Platinum 8488C).", "r²SCAN+rVV10 relaxation in a fixed cell (36 atoms, 8 k-points, cell with vacuum, 2 steps): 18 s on 16 vCPUs (AMD EPYC).", "r²SCAN+rVV10 single point, 3 runs: from 17 s (12 atoms, 40 k-points) to 33 s (24 atoms, 10 k-points, cell with vacuum) on 4 vCPUs, summing to 75 s.", "r²SCAN+rVV10 single point (36 atoms, 10 k-points, cell with vacuum): 15 s on 16 vCPUs (AMD EPYC).", "r²SCAN+rVV10 single point with band energies (36 atoms, 10 k-points, bands at 24 k-points, cell with vacuum): 44 s on 16 vCPUs (AMD EPYC).", "r²SCAN+rVV10 single point with band energies, 2 runs (12 atoms, bands at 1 k-point): 9 s (25 k-points) and 13 s (60 k-points) on 4 vCPUs (AMD EPYC).", "HSE06 single point with band energies (12 atoms, 60 k-points, bands at 5 k-points): 32 s on 32 vCPUs (AMD EPYC).", "HSE06 single point (24 atoms, 9 k-points, cell with vacuum): 10 min on 16 vCPUs (AMD EPYC).", "Together these used 4.2 vCPU-hours."]}}